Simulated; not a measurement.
{"formula": "CsPb2Br5", "space_group": "I4/mcm", "property": "the elastic constants, and the bulk, shear and Young's moduli", "method": {"name": "small strains, starting from the crystal as relaxed in LDA", "program": "our DFT code", "run_in": "LDA", "as_run": ["Our DFT code strained the relaxed crystal, in LDA."], "by_quantity": ["bulk modulus: LDA, Hill's mean"], "in_general": "The cell is strained slightly along each independent direction, its atoms are relaxed, and the elastic constants are read from the stresses, in the ground state's own method and magnetic order. The moduli are Hill's means for a dense polycrystal at 0 K. They say how a perfect crystal gives at first, and nothing of when it yields or breaks. Our DFT code, VASP or ABINIT gives the forces and stresses, and our own scripts fit the constants to them. Outside our DFT code they also relax the atoms, and they correct VASP's stress for its cutoff."}, "notes": ["Our DFT code strained the relaxed crystal, in LDA."], "values": {"bulk_modulus_in_GPa": 22, "shear_modulus_in_GPa": 12, "Young's_modulus_in_GPa": 31}, "structure": {"cell": {"a": 8.26, "c": 14.54}, "sites": [["Cs", "4a", 0, 0, 0.25], ["Pb", "8h", 0.1615, 0.6615, 0], ["Br", "4c", 0, 0, 0], ["Br", "16l", 0.151, 0.651, 0.3677]], "relaxed_in": "LDA", "starting_structure": "a calculated one from the Materials Project"}, "notes_on_the_results": {"notes": ["Elastic constants in GPa (atoms relaxed under strains of about 1%, x along a and y in the plane of a and b): C₁₁ = 46.9, C₁₂ = 25.0, C₁₃ = 12.6, C₃₃ = 22.1, C₄₄ = 11.8, C₆₆ = 20.0.", "A polycrystal, by Hill's mean: bulk modulus 21.7 GPa, shear modulus 12.4 GPa, Young's modulus 31.3 GPa, Poisson's ratio 0.26."]}, "run_times": {"this_calculation": ["Our DFT code, LDA relaxation in a fixed cell for the elastic constants, 2 runs (16 atoms, 36 k-points): 14 s (3 steps) and 15 s (4 steps) on 16 vCPUs (AMD EPYC).", "Our DFT code, LDA relaxation in a fixed cell for the elastic constants, 3 runs (16 atoms, 36 k-points): from 10 s (2 steps) to 20 s (4 steps) on 4 vCPUs (AMD EPYC), summing to 50 s.", "Together these used 11 vCPU-minutes."]}}